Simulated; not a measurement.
{"formula": "Ba3MgGa2", "space_group": "P2_1/c", "property": "Bader charges", "method": {"name": "r²SCAN, with Bader's analysis of the density", "program": "our DFT code", "known_error": "In our tests on over 100 crystals, our DFT code's and VASP's mean charges of an element differed by 0.01 e in the median, and by about 0.3 e at most, in perchlorates, where our DFT code's match a calculation with all the electrons."}, "notes": ["Sites are numbered by element in the order of the structure's list, and are given only where an element's atoms differ by 0.05 e or more.", "A Bader charge is not an oxidation state: in a salt it's usually smaller, and in an alloy it also counts how the atoms share the space.", "Our own script averages the atoms' charges, and gives any maximum of the density on a bond between two like atoms of a non-metal or metalloid to those atoms."], "caution": "Some of these results are doubtful; see the notes after them.", "structure": {"cell": {"a": 8.973, "b": 9.765, "c": 10.431, "beta": 105.32}, "sites": [["Ba", "4e", 0.1499, 0.1017, 0.4567], ["Ba", "4e", 0.199, 0.0459, 0.1106], ["Ba", "4e", 0.3002, 0.7088, 0.3362], ["Mg", "4e", 0.3987, 0.157, 0.8125], ["Ga", "4e", 0.0804, 0.1212, 0.7683], ["Ga", "4e", 0.4947, 0.5501, 0.1148]], "relaxed_in": "r²SCAN", "starting_structure": "a calculated one from the Alexandria database"}, "values": {"mean_charges_e": null}, "ground_state": {"method": "r²SCAN", "program": "our DFT code", "energy_above_hull_meV_per_atom": 95, "magnetic_order": "ferromagnetic", "kind_of_order_is_decided_in_this_method": false}, "notes_on_the_results": {"notes": ["A run for this analysis departs from the ground state's: a moment differs by 0.75 μB. So one of the two isn't converged, or they are in different states. For that reason its figures, which follow, don't count as the crystal's values.", "Bader charges, in e, as each element's mean: Ba +1.01, Mg +0.63 and Ga −1.83.", "Where an element's atoms differ, their charges by site are: Ba1 +0.98, Ba2 +0.94, Ba3 +1.09, Ga1 −2.07 and Ga2 −1.58.", "The atoms' regions have mean volumes, in Å³, of: Ba 34.3, Mg 22.9 and Ga 47.2.", "The remaining notes are on the crystal's structure and ground state.", "The magnetic order is undecided, since a rougher run with opposed spins, which are slight within the atomic spheres, ended near or below parallel spins and wasn't followed up. DFT often gives a metal weak moments that the real one lacks, so this one's may not be real."]}, "run_times": {"this_property": ["Our DFT code, r²SCAN single point with Bader charges (24 atoms, 120 k-points, spin-polarised): 11 min on 16 vCPUs (Intel Xeon)."]}}